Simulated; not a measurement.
{"formula": "La2TaIr4Ge3", "space_group": "P-4m2", "property": "Bader charges", "method": {"name": "r²SCAN, with Bader's analysis of the density", "program": "our DFT code", "known_error": "In our tests on over 100 crystals, our DFT code's and VASP's mean charges of an element differed by 0.01 e in the median, and by about 0.3 e at most, in perchlorates, where our DFT code's match a calculation with all the electrons."}, "notes": ["Sites are numbered by element in the order of the structure's list, and are given only where an element's atoms differ by 0.05 e or more.", "A Bader charge is not an oxidation state: in a salt it's usually smaller, and in an alloy it also counts how the atoms share the space.", "Our own script averages the atoms' charges, and gives any maximum of the density on a bond between two like atoms of a non-metal or metalloid to those atoms.", "Electrons between the atoms, as in an electride, count as an atom's unless the density has a maximum there.", "The values leave out spin–orbit coupling."], "structure": {"cell": {"a": 4.241, "c": 10.606}, "sites": [["La", "2g", 0, 0.5, 0.2573], ["Ta", "1a", 0, 0, 0], ["Ir", "1c", 0.5, 0.5, 0.5], ["Ir", "1d", 0, 0, 0.5], ["Ir", "2g", 0, 0.5, 0.8634], ["Ge", "1b", 0.5, 0.5, 0], ["Ge", "2g", 0, 0.5, 0.6261]], "relaxed_in": "r²SCAN", "starting_structure": "a calculated one from the Alexandria database"}, "values": {"mean_charges_e": {"La": 1.59, "Ta": 1.29, "Ir": -1.24, "Ge": 0.16}, "charges_of_unlike_sites_e": {"Ir1": -0.86, "Ir2": -0.88, "Ir3": -1.6, "Ge1": 0.08, "Ge2": 0.2}, "mean_basin_volumes_Å3": {"La": 20.3, "Ta": 15.0, "Ir": 22.5, "Ge": 15.1}}, "ground_state": {"method": "r²SCAN", "program": "our DFT code", "energy_above_hull_meV_per_atom": 21, "magnetic_order": "none"}, "run_times": {"this_property": ["Our DFT code, r²SCAN single point with Bader charges (10 atoms, 432 k-points): 52 s on 4 vCPUs (AMD EPYC)."]}}